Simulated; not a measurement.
{"formula": "Pu4PI5", "space_group": "C2/m", "property": "relaxed structure and formation energy", "method": {"name": "r²SCAN+U (U = 1 eV on Pu)", "program": "dft", "known_error": "On 18 oxides and halides of Np and Pu in our tests, each left out of the fit of its elements' energies, it missed measured formation enthalpies by 0.04 eV per atom on average, but, partly against estimated enthalpies, it put some halides 0.05 to 0.27 too low."}, "notes": ["A learned potential took the relaxation's first steps, and DFT finished it. No distortion of lower symmetry was looked for, except any that an order of spins or orbitals brings, so the crystal may be unstable against one.", "The values with spin–orbit coupling rest on a further run, with no atom moved and the spins started along c. All the others leave it out.", "The hull is built from a list of measured and predicted phases of these elements, in the same method. Most of those were relaxed by a learned potential and then loosely by DFT, which in a few left the potential's cell as it was.", "The energies of the metals with a U, and of O₂, F₂ and Cl₂, each have a shift that is fitted to measured formation enthalpies.", "The density takes Pu's mass number as 244.", "The states at the Fermi level are averaged over about 0.1 eV.", "A label such as Pu1 counts that element's sites, in the structure's order.", "Our list of phases has no other structure of this formula, so none was compared.", "The moments on plutonium are the spins alone, without the orbital moment, which opposes the spin and is usually as large or larger. The real moments on plutonium, and their order, may be quite different, and in many such metals they vanish. With five 5f electrons plutonium's real moment is about 1 μB at most, and with six it is zero, so a larger spin here doesn't mean a larger real moment.", "Plutonium has no stable isotope, so this crystal is radioactive.", "The formation energy isn't corrected for spin–orbit coupling.", "r²SCAN+U can choose the wrong magnetic order, or give one to a crystal that really has none."], "caution": "Some of these results are doubtful; see the notes after them.", "values": {"formation_energy_eV_per_atom": -1.418, "energy_above_hull_meV_per_atom": 0, "band_gap_eV": 0.0, "states_at_fermi_level_per_eV_per_atom": 0.87, "unenhanced_sommerfeld_coefficient_mJ_per_K2_per_mol_of_atoms": 2.06, "density_g_per_cm3": 7.43, "volume_Å3_per_atom": 36.7, "magnetic_order": "antiferromagnetic", "kind_of_order_is_decided_in_this_method": true, "net_moment_μB_per_formula_unit": 0.0, "band_gap_with_spin_orbit_eV": 0.0, "states_at_fermi_level_with_spin_orbit_per_eV_per_atom": 1.06, "dimensions_of_bonding": 3, "is_polar": false, "nearest_neighbours_Å": {"Pu–P": 2.86, "Pu–I": 3.19}, "neighbours": {"Pu1": "1 P at 2.86 Å and 5 I (2 at 3.19, 2 at 3.24 and 1 at 3.38 Å) [PuPI₅ octahedron, angles 82 to 97°]", "Pu2": "2 P at 2.89 Å (97° apart) and 4 I (1 at 3.20, 1 at 3.28 and 2 at 3.35 Å) [PuP₂I₄ octahedron, angles 81 to 97°]", "P": "6 Pu (2 at 2.86 and 4 at 2.89 Å)", "I1": "4 Pu at 3.35 Å", "I2": "4 Pu (2 at 3.24, 1 at 3.28 and 1 at 3.38 Å)", "I3": "3 Pu (2 at 3.19 and 1 at 3.20 Å)"}, "shortest_distances_of_other_pairs_Å": {"Pu–Pu": 3.82}, "lowest_mixture_of_other_formulas": [{"formula": "Pu2PI2", "space_group": "C2/m", "share_of_atoms": 0.5, "formation_energy_eV_per_atom": -1.508, "structure_is_from": "Alexandria"}, {"formula": "PuI2", "space_group": "P6_3mc", "share_of_atoms": 0.45, "formation_energy_eV_per_atom": -1.474, "structure_is_by_analogy": true}, {"formula": "Pu", "share_of_atoms": 0.05}], "energy_above_that_mixture_meV_per_atom": -1}, "structure": {"cell": {"a": 19.465, "b": 4.345, "c": 8.908, "beta": 103.02}, "sites": [["Pu", "4i", 0.1507, 0, 0.074], ["Pu", "4i", 0.4998, 0, 0.2143], ["P", "2a", 0, 0, 0], ["I", "2c", 0, 0, 0.5], ["I", "4i", 0.3288, 0, 0.182], ["I", "4i", 0.3328, 0, 0.6574]], "relaxed_in": "r²SCAN+U (U = 1 eV on Pu)", "before_relaxation": {"source": "a calculated one from the Alexandria database", "left_out_as_compressed": true, "compared_with": "the relaxed cell, which is over 3% larger"}}, "notes_on_the_results": {"notes": ["Through its 1 P and 5 I, Pu1 shares edges with 8 Pu, and corners with 2 Pu (Pu–P/I–Pu 169 to 180°). Through its 2 P and 4 I, Pu2 shares edges with 8 Pu, and corners with 5 Pu (Pu–P/I–Pu 169 to 180°).", "The formation energy is relative to Pu's fitted energy, black P (measured enthalpies usually start from red P or else from white P, which lies higher) and solid I₂.", "By learned potentials' estimate, a mixture with Pu₃PI₃ (structure by analogy, space group I4_132), which is not calculated here, lies about 6 meV per atom below the lowest calculated mixture of competing phases. That is too little for an estimate to count, so the energy above the hull may be too low. The estimate rests on a structure that a learned potential relaxed, and DFT didn't.", "The lowest calculated mixture of competing phases rests on the fitted energy of Pu, with which that metal's compounds can be off by 1 eV for each of its atoms. Alloys and other metal-rich compounds of Pu are left out in r²SCAN+U, and one of them might lower the mixture.", "Occupations of the f shells' natural orbitals, out of 1 for each spin, with U = 1 eV on Pu: Pu1, majority 0.99 × 2, 0.98, 0.96, 0.94, 0.83, 0.02 and minority 0.02 × 2, 0.01 × 4, 0.00; Pu2, majority 0.99 × 2, 0.98 × 2, 0.97, 0.55, 0.04 and minority 0.02 × 3, 0.01 × 3, 0.00. These 5f orbitals are found without spin–orbit coupling, which would mix them, so the real states are combinations of them.", "The electrons with a U may settle in several states, and this is the lowest that a search found in this cell.", "Spin–orbit coupling's change in the states at the Fermi level is so large that it may come from a sharp peak in the density of states, and is then unreliable.", "The crystal comes out as a metal with its U, which suits insulators: a U favours moments, and an order of charges or orbitals that would open a gap can be missed."]}, "run_times": {"relaxation_and_ground_state": ["The learned potential PET-OMat, first guess at the structure, which DFT may not use (10 atoms): 8 s on 4 vCPUs (AMD EPYC).", "r²SCAN+U single point, 4 runs (spin-polarised): from 68 s to 3.5 min (both of those: 10 atoms, 36 k-points) on 4 vCPUs, summing to 7.3 min.", "r²SCAN+U single point, 29 runs (spin-polarised, light settings): from 23 s (10 atoms, 96 k-points) to 9.3 min (20 atoms, 60 k-points) on 16 vCPUs, summing to 51 min.", "r²SCAN+U search for the lowest filling of the orbitals, 2 runs (spin-polarised, light settings): 86 s (20 atoms, 5 k-points) and 3.1 min (10 atoms, 10 k-points) on 4 vCPUs.", "r²SCAN+U relaxation, 5 runs (spin-polarised): from 3.8 min (10 atoms, 120 k-points, 4 steps) to 19 min (20 atoms, 144 k-points, 3 steps) on 16 vCPUs (Intel Xeon), summing to 52 min.", "r²SCAN+U single point with band energies (20 atoms, 144 k-points, bands at 111 k-points, spin-polarised): 6.6 min on 16 vCPUs (AMD EPYC).", "r²SCAN+U single point with density of states (20 atoms, 40 k-points, 320-point k-mesh for the density of states, spin-polarised): 4.9 min on 16 vCPUs (Intel Xeon).", "r²SCAN+U+SOC single point with density of states (20 atoms, 40 k-points, 320-point k-mesh for the density of states): 45 min on 16 vCPUs (AMD EPYC).", "Together these used 43 vCPU-hours."]}}